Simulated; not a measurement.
{"formula": "K2Pt(CN)6", "space_group": "P-31m", "property": "Seebeck coefficient against doping and temperature", "of": {"carriers": "electrons"}, "method": {"name": "Boltzmann equation at a constant relaxation time, on r²SCAN's bands with spin–orbit coupling", "program": "The DFT code and BoltzTraP2 26.3.1", "known_error": "In our only tests with gaps over 1 eV in r²SCAN, on three oxides and TiCoSb, whose gaps reach 2.2 eV, it fell short of all 14 measured coefficients, typically by a third."}, "notes": ["BoltzTraP2 interpolated the bands from 24 k-points that symmetry leaves distinct, and misses further points near the edges by about 1 meV.", "Each mass is that of one parabolic band with as many electrons and the same conductivity or Seebeck coefficient.", "The values without an axis are for grains of all orientations side by side.", "While one sign of carrier conducts, the coefficient depends on how the relaxation time changes with energy, and not on its length. The second set of values has scattering in proportion to the density of states, which in doped crystals missed measurements by more, nearly always falling short, and sometimes had the wrong sign.", "The highest power factor is sought among the dopings of 10¹⁷ to 10²¹ per cm³ that give the coefficient the carriers' own sign, and leave the Fermi level within 0.5 eV of the gap.", "Doping only moves the Fermi level in the static crystal's bands, which is crude at 10²¹ per cm³. Phonon drag and polarons are left out, and whether the crystal can be so doped or so heated isn't calculated.", "The remaining notes are on the crystal's structure and ground state.", "The gap in r²SCAN is typically 20 to 30% too narrow, by our tests."], "caution": "Some of these results are doubtful; see the notes after them.", "structure": {"cell": {"a": 7.427, "c": 6.701}, "sites": [["K", "2c", "1/3", "2/3", 0], ["Pt", "1b", 0, 0, 0.5], ["C", "6k", 0.2204, 0, 0.3256], ["N", "6k", 0.3457, 0, 0.2233]], "relaxed_in": "r²SCAN", "starting_structure": "a measured one from the Crystallography Open Database"}, "values": {"net_doping_per_cm3": [1e+18, 1e+19, 1e+20, 1e+21], "seebeck_coefficient_microvolt_per_K": {"300 K": [-760, -562, -363, -163], "600 K": [-790, -591, -392, -189], "900 K": [-799, -600, -401, -197]}, "seebeck_coefficient_with_scattering_by_density_of_states_microvolt_per_K": {"300 K": [-727, -529, -330, -130], "600 K": [-770, -572, -373, -169], "900 K": [-786, -587, -388, -184]}, "seebeck_coefficient_by_axis_microvolt_per_K": {"a": {"300 K": [-760, -561, -363, -162], "600 K": [-787, -589, -390, -186], "900 K": [-796, -598, -399, -194]}, "c": {"300 K": [-761, -562, -364, -164], "600 K": [-791, -593, -394, -190], "900 K": [-800, -602, -403, -198]}}, "conductivity_over_relaxation_time_1e18_per_ohm_m_s": {"300 K": [0.0026, 0.025, 0.25, 2.2], "600 K": [0.0013, 0.013, 0.13, 1.1], "900 K": [0.00084, 0.0084, 0.083, 0.75]}, "conductivity_over_relaxation_time_by_axis_1e18_per_ohm_m_s": {"a": {"300 K": [0.0014, 0.014, 0.14, 1.2], "600 K": [0.00069, 0.0069, 0.068, 0.61], "900 K": [0.00044, 0.0044, 0.044, 0.39]}, "c": {"300 K": [0.0049, 0.049, 0.48, 4.2], "600 K": [0.0025, 0.025, 0.25, 2.2], "900 K": [0.0016, 0.016, 0.16, 1.5]}}, "fermi_level_above_the_conduction_band_bottom_eV": {"300 K": [-0.19, -0.13, -0.07, 0.0], "600 K": [-0.42, -0.3, -0.18, -0.06], "900 K": [-0.66, -0.48, -0.3, -0.12]}, "conductivity_mass_in_electron_masses": {"300 K": [11, 11, 11, 13], "600 K": [22, 22, 22, 25], "900 K": [34, 34, 34, 37]}, "seebeck_mass_in_electron_masses": {"300 K": [7.9, 7.9, 7.8, 6.9], "600 K": [5.0, 5.0, 4.9, 4.4], "900 K": [3.5, 3.5, 3.5, 3.1]}, "highest_power_factor_over_relaxation_time_1e10_W_per_m_K2_s": {"300 K": 6.1, "600 K": 4.1, "900 K": 2.9}, "doping_at_that_power_factor_per_cm3": {"300 K": 7e+20, "600 K": 9e+20, "900 K": 9e+20}, "seebeck_coefficient_at_that_power_factor_microvolt_per_K": {"300 K": -194, "600 K": -203, "900 K": -204}, "gap_of_these_bands_eV": 5.97}, "ground_state": {"method": "r²SCAN", "program": "dft", "energy_above_hull_meV_per_atom": 193, "magnetic_order": "none"}, "notes_on_the_results": {"notes": ["The electrons are so heavy that they may hop rather than move in bands, which the calculation assumes.", "The bands have a gap of 5.97 eV, against a gap of 6.06 eV without spin–orbit coupling.", "Within 0.3 eV of their bottom, the conduction bands have minima at L (one valley) and at a point near k = (0.33, 0.33, 0.37) (2 valleys, 0.02 eV higher). Here k is in the reciprocal axes of the conventional cell. Valleys with a barrier of under 15 meV between them count as one."]}, "run_times": {"this_property": ["r²SCAN+SOC single point with band energies, 2 runs (15 atoms, 36 k-points, bands at 24 k-points): 10 to 12 s each on 16 vCPUs (AMD EPYC).", "BoltzTraP2, band interpolation and Boltzmann transport (15 atoms, 14 bands, 24 irreducible k-points): 4 s on 4 vCPUs (Intel Xeon).", "BoltzTraP2, band interpolation and search for valleys (15 atoms, 14 bands, 24 irreducible k-points): 2 s on 4 vCPUs (Intel Xeon).", "Together these used 6.3 vCPU-minutes."]}}